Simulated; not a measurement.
{"material": "amorphous Si₈₉B₁₁ oxynitride with 72% N", "family": "silicate glasses and oxynitrides", "design": {"base": "Si", "second": "B", "second_percent": 11, "third": null, "third_percent": 0, "fourth": null, "fourth_percent": 0, "nitrogen": 72}, "nominal_atomic_percent": {"B": 4.53, "N": 42.37, "O": 16.48, "Si": 36.62}, "method": "One cell of this glass, which learned potentials quenched from the melt and DFT then relaxed. One cell's values scatter about the glass's. Springs kept the hot anions from pairing. So fast a quench leaves more disorder than a real glass has, and the composition may really crystallise or unmix. VASP then calculated the cells in r²SCAN+rVV10 at one k-point, without spin. A cell counts as relaxed if no force is over 0.15 eV/Å. A learned potential proposes how the ions follow a strain or a field, and directions in which it slides are pinned. That can leave one cell's modulus a fifth too high. The moduli are Voigt's averages, an upper bound. Neighbours are counted within 1.32 times the cation's usual distance to its three nearest anions, and their means are over the cations. The mean bond length averages each kind of bond's median. The formation energy is from the elements' crystals and molecules, whose runs had their own cutoff and k-meshes, with no correction. The electrons' responses are plain r²SCAN's. The spectrum is of independent electrons on a finer mesh, with the empty bands raised by HSE06's shift. Tauc's line is fitted where α is 30,000 to 200,000 per cm, and no gap is given where it ends well below the cells' lowest transitions. The index is at 633 nm, from ε∞ in a finite field, with that spectrum's dispersion.", "check_against_measurements": {"summary": "Against measurements on dense films and bulk glasses of oxides and oxynitrides, this method's mean error, and its root-mean-square error in a change, were: density 1% low and 5% (45 cases); Young's modulus 18% low and 21% (29 cases); index 1% high and 3% (34 cases); dielectric constant κ 3% low and 37% (76 cases); Tauc gap 13% low and 23% (31 cases, and 1 with no value). Over amorphous materials of all sorts, they were 1% high and 2% for 50 bond lengths, and 1% high and 13% for 53 coordination numbers. No formation energy or thermal conductivity was compared.", "properties": {"density": {"bar": "met", "least_change_taken_as_resolved": "12%"}, "Young's modulus": {"bar": "missed, with an error in a change of 21% (23% among films), against a bar of 11% and 64% for predicting no change", "least_change_taken_as_resolved": "26%"}, "refractive index": {"bar": "missed, with an error in a change of 4.1% among films, against a bar of 3.5% and 19% for predicting no change", "least_change_taken_as_resolved": "7%"}, "dielectric constant κ": {"bar": "missed, with an error in a change of 37% (45% among films), against a bar of 15% and 90% for predicting no change", "least_change_taken_as_resolved": "45%"}, "Tauc gap": {"bar": "missed, with an error in a change of 23%, against a bar of 9% and 39% for predicting no change", "least_change_taken_as_resolved": "26%"}, "mean bond length": {"bar": "missed, with an error in a change of 2.7% among films, against a bar of 2% and 22% for predicting no change", "least_change_taken_as_resolved": "4%"}, "mean coordination number": {"bar": "missed, with an error in a change of 13% (15% among films), against a bar of 10% and 69% for predicting no change", "least_change_taken_as_resolved": "17%"}}}, "atoms_in_the_cell": {"B": 5, "N": 43, "O": 17, "Si": 37}, "density_g_per_cm3": 2.889, "youngs_modulus_gpa": 202.991, "mean_coordination": 3.929, "mean_bond_length_angstrom": 1.693, "formation_energy_ev_per_atom": -1.533, "bulk_modulus_gpa": 149.128, "shear_modulus_gpa": 79.721, "failures": [], "structure_from_the_learned_potential": {"cubic_cell_side_angstrom": 10.425, "positions_angstrom": {"B": [[6.735, 3.065, 1.797], [9.653, 5.617, 2.41], [8.95, 8.246, 5.362], [2.569, 7.19, 1.357], [8.609, 6.003, 4.976]], "N": [[7.947, 0.508, 4.017], [4.745, 5.435, 0.158], [7.612, 8.233, 4.724], [3.218, 6.655, 8.441], [5.905, 3.93, 7.387], [7.895, 3.839, 1.578], [6.335, 6.487, 8.334], [6.729, 9.414, 7.773], [1.282, 0.722, 7.161], [3.4, 9.335, 3.569], [9.345, 10.058, 8.239], [1.892, 6.241, 0.471], [7.689, 1.519, 6.689], [6.011, 2.646, 5.005], [3.915, 7.239, 1.794], [3.882, 9.561, 7.578], [5.286, 6.733, 3.721], [0.489, 10.264, 3.302], [9.69, 9.489, 5.629], [4.186, 1.741, 3.237], [8.243, 4.258, 8.026], [6.87, 6.513, 1.637], [5.534, 0.034, 5.334], [5.805, 4.142, 2.581], [0.015, 4.438, 1.98], [2.944, 3.622, 1.519], [5.231, 8.161, 9.711], [2.602, 9.122, 9.591], [3.996, 2.001, 7.262], [8.147, 8.101, 9.945], [1.192, 8.31, 7.127], [9.509, 6.636, 1.411], [0.349, 5.44, 9.1], [7.314, 5.816, 5.711], [9.488, 1.63, 1.849], [8.176, 9.241, 2.055], [9.586, 6.947, 5.596], [8.692, 5.547, 3.586], [6.673, 1.655, 1.432], [1.699, 8.298, 1.763], [4.014, 4.097, 5.105], [0.154, 10.121, 0.402], [6.972, 1.668, 8.971]], "O": [[1.785, 5.85, 6.077], [5.304, 7.814, 6.088], [2.885, 0.549, 5.297], [10.088, 1.711, 5.248], [0.056, 3.034, 7.666], [8.132, 0.146, 10.372], [1.37, 7.841, 4.407], [5.776, 9.276, 2.936], [4.89, 0.311, 10.196], [2.815, 4.12, 9.268], [4.9, 2.809, 10.319], [2.077, 0.93, 1.396], [1.963, 5.118, 3.689], [1.627, 3.281, 5.751], [9.704, 3.19, 10.077], [1.518, 2.59, 3.158], [0.258, 7.991, 9.819]], "Si": [[7.196, 2.854, 7.78], [2.104, 5.57, 9.268], [4.822, 3.116, 6.361], [4.824, 6.54, 9.244], [0.658, 2.2, 6.443], [6.323, 7.059, 5.032], [9.693, 0.342, 4.475], [3.021, 0.743, 6.903], [5.417, 9.34, 6.634], [8.082, 0.586, 1.508], [2.376, 4.588, 5.192], [8.059, 7.69, 1.19], [0.187, 9.781, 7.087], [4.251, 9.511, 9.435], [3.854, 3.981, 0.102], [0.204, 6.472, 0.083], [7.352, 5.127, 2.557], [5.908, 1.57, 10.281], [0.461, 0.642, 1.77], [1.704, 9.001, 3.344], [1.583, 4.103, 2.5], [4.938, 3.245, 3.874], [6.78, 8.068, 8.912], [9.289, 9.499, 9.848], [4.548, 8.171, 3.1], [1.341, 8.967, 0.256], [0.881, 7.182, 5.799], [2.618, 8.26, 8.06], [2.825, 2.068, 2.287], [5.176, 6.07, 1.778], [4.117, 0.308, 4.284], [7.755, 0.39, 7.995], [6.864, 1.221, 5.233], [6.996, 5.261, 7.337], [9.801, 4.054, 8.693], [9.435, 3.225, 1.234], [7.306, 9.381, 3.509]]}}, "structure_relaxed_by_dft": {"cubic_cell_side_angstrom": 10.419, "positions_angstrom": {"B": [[6.744, 3.055, 1.791], [9.663, 5.61, 2.412], [8.944, 8.228, 5.361], [2.556, 7.199, 1.349], [8.61, 5.982, 4.974]], "N": [[7.943, 0.509, 4.043], [4.732, 5.442, 0.171], [7.619, 8.216, 4.696], [3.224, 6.644, 8.42], [5.898, 3.941, 7.387], [7.888, 3.836, 1.536], [6.331, 6.488, 8.338], [6.724, 9.417, 7.787], [1.285, 0.726, 7.151], [3.385, 9.339, 3.569], [9.348, 10.038, 8.224], [1.882, 6.277, 0.439], [7.676, 1.521, 6.718], [6.0, 2.638, 5.024], [3.896, 7.242, 1.798], [3.884, 9.56, 7.572], [5.279, 6.734, 3.702], [0.472, 10.255, 3.299], [9.686, 9.47, 5.62], [4.203, 1.733, 3.232], [8.231, 4.271, 8.038], [6.872, 6.502, 1.633], [5.543, 0.029, 5.336], [5.824, 4.115, 2.595], [0.014, 4.423, 1.959], [2.939, 3.619, 1.533], [5.221, 8.158, 9.716], [2.595, 9.113, 9.572], [4.01, 2.002, 7.286], [8.146, 8.075, 9.938], [1.199, 8.303, 7.114], [9.501, 6.624, 1.409], [0.341, 5.449, 9.083], [7.311, 5.811, 5.707], [9.472, 1.624, 1.822], [8.148, 9.251, 2.038], [9.579, 6.926, 5.612], [8.703, 5.515, 3.59], [6.678, 1.639, 1.433], [1.679, 8.3, 1.761], [4.012, 4.099, 5.102], [0.156, 10.138, 0.389], [6.957, 1.692, 8.989]], "O": [[1.788, 5.845, 6.084], [5.305, 7.815, 6.074], [2.909, 0.565, 5.305], [10.073, 1.713, 5.246], [0.05, 3.057, 7.629], [8.124, 0.114, 10.315], [1.371, 7.825, 4.402], [5.761, 9.275, 2.952], [4.883, 0.315, 10.184], [2.807, 4.116, 9.274], [4.896, 2.82, 10.352], [2.09, 0.907, 1.41], [1.928, 5.106, 3.69], [1.632, 3.279, 5.738], [9.717, 3.175, 10.045], [1.514, 2.559, 3.157], [0.232, 8.021, 9.809]], "Si": [[7.184, 2.865, 7.794], [2.101, 5.573, 9.253], [4.816, 3.118, 6.367], [4.82, 6.533, 9.242], [0.664, 2.201, 6.431], [6.322, 7.05, 5.017], [9.679, 0.337, 4.477], [3.024, 0.756, 6.914], [5.424, 9.339, 6.637], [8.078, 0.573, 1.457], [2.378, 4.592, 5.19], [8.055, 7.679, 1.191], [0.192, 9.776, 7.071], [4.244, 9.504, 9.428], [3.843, 3.991, 0.119], [0.188, 6.485, 0.068], [7.363, 5.109, 2.548], [5.893, 1.578, 10.291], [0.458, 0.647, 1.769], [1.688, 8.996, 3.341], [1.564, 4.079, 2.506], [4.942, 3.24, 3.88], [6.772, 8.068, 8.918], [9.313, 9.456, 9.824], [4.524, 8.174, 3.1], [1.344, 8.987, 0.258], [0.873, 7.174, 5.798], [2.624, 8.247, 8.04], [2.836, 2.056, 2.287], [5.179, 6.097, 1.787], [4.131, 0.307, 4.282], [7.756, 0.398, 8.041], [6.869, 1.22, 5.255], [6.989, 5.268, 7.334], [9.797, 4.06, 8.673], [9.429, 3.219, 1.207], [7.301, 9.389, 3.508]]}}, "run_times": ["melt and quench on the learned potential PET-MAD-S 1.6 (with VASP's single points, to correct its pressure), 6 runs (100 to 104 atoms): 3,105 to 5,022 s each on 4 vCPUs (AMD EPYC).", "r²SCAN+rVV10 relaxation in VASP, 6 runs (100 to 104 atoms): 158 to 991 s each on 16 vCPUs (AMD EPYC, Intel Xeon).", "r²SCAN response to a field in VASP, 4 runs (100 to 104 atoms): 593 to 743 s each on 16 vCPUs (AMD EPYC, Intel Xeon).", "r²SCAN+rVV10 force constants in VASP, 4 runs (100 to 104 atoms): 386 to 698 s each on 16 vCPUs (AMD EPYC, Intel Xeon).", "r²SCAN+rVV10 elastic constants in VASP, 6 runs (100 to 104 atoms): 490 to 3,667 s each on 16 vCPUs (AMD EPYC, Intel Xeon).", "HSE06 levels in VASP, 4 runs (100 to 104 atoms): 64 to 141 s each on 16 vCPUs (AMD EPYC, Intel Xeon).", "r²SCAN optical spectrum in VASP, 4 runs (100 to 104 atoms): 410 to 763 s each on 16 vCPUs (AMD EPYC)."]}